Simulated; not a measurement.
{"material": "YAlSi", "space_group": "Cmcm (63)", "method": "Plane-wave PAW DFT in our DFT code, on a perfect, fully ordered crystal, which may really be disordered, or stable only at another pressure or temperature. The main method, r²SCAN, relaxed it at 0 K within its space group, and searched its primitive cell for a lower electronic or magnetic state. Its Fermi surface is in r²SCAN, PBEsol, LAK (the meta-GGA of Lebeda, Aschebrock and Kümmel), HSE06 and r²SCAN with spin–orbit coupling, all from that structure and any moments, with no further search. Spin–orbit coupling is left out unless it's named. The interpolated bands were cut into sheets at a row of energies, for a thermal mean at 295 K, and Chambers's formula was summed over the electrons' semiclassical orbits on them, without magnetic breakdown. Except in any section on phonons, the scattering isn't calculated. Every state is assumed to have either the same mean free path λ or the same relaxation time, whose size then cancels from the weak-field Hall coefficient.", "definitions": "The Hall tensor R is that of E = (R B) × J, and is negative for electrons. Its mean is a third of its trace. The Hall density is 1/|eR|, from that mean, and counts the carriers only for a single round pocket. ρλ is the resistivity times an equal path, and its mean is that of the mean conductivity. The Hall mobility is the size of the mean R over the mean resistivity, so in an anisotropic metal it mixes directions. It's left out where the anisotropy is extreme, or puts it above the mobility for every choice of axes. The ballistic conductance is per area of the named plane. x lies along a, y in the plane of a and b, and z at right angles to both.", "tests": "Our tests, as shares of a Hall tensor's largest component (or of 0.5e-10 m³/C, if that is more), for assumed scattering: in the main method, finer meshes and sheets moved about 4,000 metals' tensors at 0 K by a median 0.3%, about one in 100 by over 10%, and the worst by 56%. Our own sum over the triangles stands in for the orbits where the usual sheets failed, where ρλ differs over tenfold between directions, or where the tensors at 0 and 295 K lie very far apart. In PBEsol, VASP with BoltzTraP2 repeated 131 cells of up to 8 atoms within a median 2.5% for equal paths and 5% for equal times, though a tenth were over about 20% off, and the worst 73%. The finer settings moved the mean transverse magnetoresistance at 100 T nm by a median 0.3% of itself and up to 20%, where it's over 0.001%. HSE06's k-mesh is twice as coarse as the others', and neither it nor the phonons' meshes were tested.", "lab_check": "Our Hall coefficients missed their lab check, which was fixed beforehand for equal paths. In 15 nonmagnetic compounds at room temperature, two of them silicides and none an aluminide, the main method's differed from the measured ones by a median 59%, with one sign wrong, and 5 of 14 elements' signs were wrong too. For equal times the compounds' differed by 57%, with no sign wrong. With the phonons' own scattering they differed by 39%, with no sign wrong, in the 14 that gave a value. Most of the measurements are of films or were read off figures, and three doubtful ones were left out. Other studies of three of our worst misses, which we looked for only afterwards, differ from those used by up to tenfold and lie nearer to ours, so these figures may overstate our errors up to twofold.", "doubts": ["Some of these results are doubtful; see the notes after them."], "with_the_phonons'_scattering": "Its phonons weren't calculated, so its stability is unchecked too.", "Hall_coefficient_at_295_K_for_assumed_scattering_1e-10_m3_C": {"r²SCAN": {"equal_mean_free_paths": {"field along a": -0.733, "field along b": -0.117, "field along c": 5.6, "mean": 1.58}, "equal_relaxation_times": {"field along a": -2.52, "field along b": -3.37, "field along c": 3.82, "mean": -0.69}}, "PBEsol": {"equal_mean_free_paths": {"field along a": -1.26, "field along b": 0.083, "field along c": 5.75, "mean": 1.52}, "equal_relaxation_times": {"field along a": -3.19, "field along b": -3.32, "field along c": 4.03, "mean": -0.829}}, "LAK": {"equal_mean_free_paths": {"field along a": -0.601, "field along b": -0.22, "field along c": 5.58, "mean": 1.58}, "equal_relaxation_times": {"field along a": -2.28, "field along b": -3.37, "field along c": 4.08, "mean": -0.523}}, "HSE06": {"equal_mean_free_paths": {"field along a": -0.764, "field along b": -0.25, "field along c": 5.84, "mean": 1.61}, "equal_relaxation_times": {"field along a": -2.41, "field along b": -3.39, "field along c": 4.34, "mean": -0.486}}, "r²SCAN with spin–orbit coupling": {"equal_mean_free_paths": {"field along a": -0.788, "field along b": -0.195, "field along c": 5.61, "mean": 1.54}, "equal_relaxation_times": {"field along a": -2.57, "field along b": -3.42, "field along c": 3.63, "mean": -0.786}}}, "its_mean_for_equal_paths": {"sign": "All 5 methods with a value have it positive, though they share that assumption.", "range_across_methods_1e-10_m3_C": 0.09, "as_percent_of_their_mean_size": 5.7, "equal_times_give_the_opposite_sign_in": ["r²SCAN", "PBEsol", "LAK", "HSE06", "r²SCAN with spin–orbit coupling"]}, "by_band_in_r²SCAN_for_equal_paths": {"about": "The bands near the Fermi level, upwards in energy, but for those with next to no part. Two that a screw axis sticks together on a face of the zone count as one.", "bands": [{"percent_of_the_conductivity": 56.6, "part_of_the_mean_Hall_coefficient_1e-10_m3_C": 3.7}, {"percent_of_the_conductivity": 43.4, "part_of_the_mean_Hall_coefficient_1e-10_m3_C": -2.12}]}, "magnetoresistance": {"about": "The rise of the resistivity in a field, in % and to no finer than 0.001, for equal paths. It depends only on the field times the path. A mean is over fields and currents along x, y and z. These values have no lab check.", "transverse_mean": {"r²SCAN": {"100 T nm": 1.3, "1000 T nm": 38.0}, "PBEsol": {"100 T nm": 1.3, "1000 T nm": 40.0}, "LAK": {"100 T nm": 1.3, "1000 T nm": 38.0}, "HSE06": {"100 T nm": 1.2, "1000 T nm": 38.0}, "r²SCAN with spin–orbit coupling": {"100 T nm": 1.3, "1000 T nm": 39.0}}, "longitudinal_mean": {"r²SCAN": {"100 T nm": 0.46, "1000 T nm": 15.0}, "PBEsol": {"100 T nm": 0.48, "1000 T nm": 16.0}, "LAK": {"100 T nm": 0.45, "1000 T nm": 15.0}, "HSE06": {"100 T nm": 0.44, "1000 T nm": 15.0}, "r²SCAN with spin–orbit coupling": {"100 T nm": 0.45, "1000 T nm": 15.0}}, "in_r²SCAN_at_100_T_nm": {"field along x": {"current along x": 0.23, "current along y": 0.67, "current along z": 0.52}, "field along y": {"current along x": 1.1, "current along y": 0.83, "current along z": 1.6}, "field along z": {"current along x": 1.4, "current along y": 2.4, "current along z": 0.3}}}, "Fermi_surface": {"r²SCAN": {"rho_lambda_1e-16_ohm_m2": {"along a": 13.2, "along b": 34.4, "along c": 20.3, "mean": 19.5}, "mean_speed_1e5_m_s": 7.43, "ballistic_conductance_1e15_S_m2": {"(001)": 0.37, "(100)": 0.501, "(010)": 0.262, "(110)": 0.476, "(101)": 0.451, "(011)": 0.357, "(111)": 0.435}}, "PBEsol": {"rho_lambda_1e-16_ohm_m2": {"along a": 13.3, "along b": 33.0, "along c": 20.1, "mean": 19.3}, "mean_speed_1e5_m_s": 6.81, "ballistic_conductance_1e15_S_m2": {"(001)": 0.374, "(100)": 0.504, "(010)": 0.269, "(110)": 0.478, "(101)": 0.452, "(011)": 0.362, "(111)": 0.437}}, "LAK": {"rho_lambda_1e-16_ohm_m2": {"along a": 13.2, "along b": 34.8, "along c": 20.4, "mean": 19.5}, "mean_speed_1e5_m_s": 7.68, "ballistic_conductance_1e15_S_m2": {"(001)": 0.368, "(100)": 0.503, "(010)": 0.26, "(110)": 0.477, "(101)": 0.452, "(011)": 0.356, "(111)": 0.437}}, "HSE06": {"rho_lambda_1e-16_ohm_m2": {"along a": 13.2, "along b": 33.8, "along c": 21.0, "mean": 19.6}, "mean_speed_1e5_m_s": 8.33, "ballistic_conductance_1e15_S_m2": {"(001)": 0.36, "(100)": 0.501, "(010)": 0.264, "(110)": 0.476, "(101)": 0.45, "(011)": 0.35, "(111)": 0.435}}, "r²SCAN with spin–orbit coupling": {"rho_lambda_1e-16_ohm_m2": {"along a": 13.3, "along b": 34.4, "along c": 20.4, "mean": 19.5}, "mean_speed_1e5_m_s": 7.42, "ballistic_conductance_1e15_S_m2": {"(001)": 0.369, "(100)": 0.501, "(010)": 0.262, "(110)": 0.476, "(101)": 0.451, "(011)": 0.357, "(111)": 0.435}}}, "at_0_K": {"Hall_coefficient_1e-10_m3_C": {"r²SCAN": {"equal_mean_free_paths": {"field along a": -0.779, "field along b": -0.183, "field along c": 5.52, "mean": 1.52}, "equal_relaxation_times": {"field along a": -2.49, "field along b": -3.38, "field along c": 3.87, "mean": -0.668}}}, "largest_change_of_a_component_with_finer_meshes_and_sheets_in_r²SCAN": {"equal_mean_free_paths": {"1e-10_m3_C": 0.008, "percent_of_the_largest_component": 0.1}, "equal_relaxation_times": {"1e-10_m3_C": 0.011, "percent_of_the_largest_component": 0.3}}}, "copper_calculated_likewise": {"Hall_coefficient_at_295_K_1e-10_m3_C": {"with_the_phonons'_scattering": {"r²SCAN": -0.399, "PBEsol": -0.389, "RPBE": -0.477}, "equal_mean_free_paths": {"r²SCAN": -0.357, "PBEsol": -0.358, "LAK": -0.35, "HSE06": -0.375}, "equal_relaxation_times": {"r²SCAN": -0.452, "PBEsol": -0.453, "LAK": -0.444, "HSE06": -0.472}}, "transverse_magnetoresistance_at_100_T_nm_percent": {"r²SCAN": 0.027, "PBEsol": 0.027, "LAK": 0.027, "HSE06": 0.028}}, "structure_in_r²SCAN": {"conventional_cell": {"lengths_A": [3.9871, 10.3345, 5.707], "angles_deg": [90.0, 90.0, 90.0]}, "primitive_vectors_A": [[1.9936, -5.1672, 0.0], [1.9936, 5.1672, 0.0], [0.0, 0.0, 5.707]], "fractional_sites": [["Y", 0.6948, 0.3052, 0.25], ["Y", 0.3052, 0.6948, 0.75], ["Al", 0.0, 0.0, 0.0], ["Al", 0.0, 0.0, 0.5], ["Si", 0.4014, 0.5986, 0.25], ["Si", 0.5986, 0.4014, 0.75]]}, "notes_on_the_results": {"doubts": ["The mean Hall coefficient's sign depends on the scattering: r²SCAN's for equal paths is the opposite of that for equal times, and so may be wrong.", "In r²SCAN its ρλ differs 2.6-fold between directions, so a polycrystal's Hall coefficient can lie far from this mean."]}, "run_times": ["r²SCAN relaxation of the crystal, with a search for lower electronic states, in our DFT code (6 atoms): 211 s on 32 vCPUs (Intel Xeon).", "r²SCAN Fermi sheets at 295 K, with their orbits in a magnetic field, in our DFT code (6 atoms): 150 s on 16 vCPUs (Intel Xeon).", "r²SCAN Fermi sheets at 0 K, with their orbits in a magnetic field, in our DFT code, 2 runs (6 atoms): 18 to 61 s each on 16 vCPUs (AMD EPYC, Intel Xeon).", "PBEsol Fermi sheets at 295 K, with their orbits in a magnetic field, in our DFT code (6 atoms): 129 s on 16 vCPUs (AMD EPYC 9755).", "LAK Fermi sheets at 295 K, with their orbits in a magnetic field, in our DFT code (6 atoms): 80 s on 16 vCPUs (AMD EPYC).", "HSE06 Fermi sheets at 295 K, with their orbits in a magnetic field, in our DFT code (6 atoms): 229 s on 16 vCPUs (Intel Xeon).", "r²SCAN with spin–orbit coupling Fermi sheets at 295 K, with their orbits in a magnetic field, in our DFT code (6 atoms): 100 s on 16 vCPUs (AMD EPYC)."]}